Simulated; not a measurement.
{"formula": "CaZnZr2N4", "space_group": "Cmcm", "property": "band gap", "method": {"name": "HSE06, without phonons or spin–orbit coupling, but for the values that name the coupling", "program": "dft", "known_error": "In our tests on 150 semiconductors to which it gave 1 to 4 eV, HSE06 missed the measured gap by 0.3 eV on average, and was up to about 1 eV too narrow in ionic ones."}, "notes": ["HSE06's band edges were sought on its k-mesh, at points where the ground state's bands lie at or near their edges, and where its own levels pointed to a narrower gap. So a place that symmetry doesn't fix is usually taken from those bands, and is only rough.", "Coordinates of k are in the reciprocal axes of the conventional cell."], "values": {"band_gap_eV": 1.44, "gap_type": "indirect", "valence_top_at": "Γ", "conduction_bottom_at": "zone-boundary point k = (0, 1, 0)", "least_direct_gap_eV": 1.68, "least_direct_gap_at": "near k = (0, 1, 0.17)", "band_gap_with_spin_orbit_eV": 1.43}, "structure": {"cell": {"a": 3.292, "b": 10.957, "c": 11.327}, "sites": [["Ca", "4c", 0, 0.101, 0.25], ["Zn", "4c", 0, 0.8385, 0.25], ["Zr", "8f", 0, 0.3667, 0.0506], ["N", "4a", 0, 0, 0], ["N", "4c", 0, 0.4403, 0.25], ["N", "8f", 0, 0.2608, 0.6059]], "relaxed_in": "r²SCAN", "starting_structure": "a calculated one from the Alexandria database"}, "ground_state": {"method": "r²SCAN", "program": "dft", "energy_above_hull_meV_per_atom": 47, "band_gap_eV": 0.87, "magnetic_order": "none"}, "notes_on_the_results": {"notes": ["The gap with spin–orbit coupling is HSE06's, less the 0.01 eV that the coupling takes from the gap in r²SCAN on this structure."]}, "run_times": {"this_property": ["HSE06 single point with band energies (16 atoms, 96 k-points, bands at 1 k-point): 27 s on 16 vCPUs (AMD EPYC).", "r²SCAN+SOC single point with band energies (16 atoms, 80 k-points, with a search for the band edges over many further k-points): 28 s on 16 vCPUs (AMD EPYC).", "Together these used 15 vCPU-minutes.", "Of these, the runs added for a study of the band edges with spin–orbit coupling (methods run: r²SCAN+SOC) used 7.5 vCPU-minutes.", "A calculation may also rest on runs that weren't added for it."]}}